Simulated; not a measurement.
{"formula": "CoCrSe4", "space_group": "P2/m", "property": "relaxed structure and formation energy", "method": {"name": "r²SCAN+rVV10", "program": "dft", "known_error": "On layered crystals in our tests, it missed measured formation enthalpies by 0.08 eV per atom and volumes by 1.9% on average. Its competing phases and elements may have used any of our builds. Put on one zero, their energies agreed within 0.13 meV per atom in nine of ten, but about one magnetic run in fifty ended in another state."}, "notes": ["The hull is built from a list of measured and predicted phases of these elements, in the same method. Most of those were relaxed by a learned potential and then loosely by DFT, which in a few left the potential's cell as it was.", "In our tests the cohesive energies of 22 transition metals missed by 0.4 eV per atom on average, and a compound carries its elements' errors in proportion.", "The states at the Fermi level are averaged over about 0.1 eV.", "A label such as Se1 counts that element's sites, in the structure's order.", "Our list of phases has no other structure of this formula, so none was compared.", "Without a U, r²SCAN+rVV10 can turn an insulating sulfide or selenide with moments into a metal, as r²SCAN did GaV₄S₈ in our tests, though most such metals had no gap in HSE06 either.", "r²SCAN+rVV10 can give a metal moments that are too large, or that the real one lacks, and can choose the wrong order."], "structure": {"cell": {"a": 5.473, "b": 3.491, "c": 5.982, "beta": 89.73}, "sites": [["Co", "1a", 0, 0, 0], ["Cr", "1f", 0, 0.5, 0.5], ["Se", "2m", 0.2572, 0, 0.6739], ["Se", "2n", 0.2408, 0.5, 0.1506]], "relaxed_in": "r²SCAN+rVV10", "before_relaxation": {"source": "a calculated one from the Alexandria database", "space_group": "P2/m", "cell": {"a": 5.676, "b": 3.508, "c": 5.95, "beta": 90.19}, "sites": [["Co", "1a", 0, 0, 0], ["Cr", "1f", 0, 0.5, 0.5], ["Se", "2m", 0.2517, 0, 0.6728], ["Se", "2n", 0.2369, 0.5, 0.1526]]}}, "values": {"formation_energy_eV_per_atom": -0.448, "energy_above_hull_meV_per_atom": 82, "cohesive_energy_eV_per_atom": 3.71, "band_gap_eV": 0.0, "states_at_fermi_level_per_eV_per_atom": 0.56, "unenhanced_sommerfeld_coefficient_mJ_per_K2_per_mol_of_atoms": 1.33, "density_g_per_cm3": 6.2, "volume_Å3_per_atom": 19.05, "magnetic_order": "ferromagnetic", "kind_of_order_is_decided_in_this_method": true, "net_moment_μB_per_formula_unit": 2.69, "dimensions_of_bonding": 2, "is_polar": false, "nearest_neighbours_Å": {"Co–Se": 2.37, "Cr–Se": 2.47}, "neighbours": {"Co": "6 Se (4 at 2.37 and 2 at 2.40 Å) [CoSe₆ octahedron, angles 85 to 95°]", "Cr": "6 Se at 2.47 Å [CrSe₆ octahedron, angles 87 to 93°]", "Se1": "1 Co at 2.40 Å and 2 Cr at 2.47 Å", "Se2": "2 Co at 2.37 Å and 1 Cr at 2.47 Å"}, "shortest_distances_of_other_pairs_Å": {"Co–Cr": 3.46, "Co–Co": 3.49, "Cr–Cr": 3.49}, "lowest_mixture_of_other_formulas": [{"formula": "CoSe2", "space_group": "Pnnm", "share_of_atoms": 0.5, "formation_energy_eV_per_atom": -0.363, "structure_is_from": "the Materials Project"}, {"formula": "Cr2Se3", "space_group": "R-3", "share_of_atoms": 0.417, "formation_energy_eV_per_atom": -0.834, "structure_is_from": "the Materials Project"}, {"formula": "Se", "share_of_atoms": 0.083}], "energy_above_that_mixture_meV_per_atom": 82}, "notes_on_the_results": {"notes": ["DFT reaches this structure both by itself and after a learned potential has taken the relaxation's first steps. No distortion of lower symmetry was looked for, except any that an order of spins or orbitals brings, so the crystal may be unstable against one.", "Through its 6 Se, Co shares edges with 2 Co and 4 Cr. Through its 6 Se, Cr shares edges with 4 Co and 2 Cr.", "The strongest bonds, judged by their lengths, form layers, and the shortest contact between those is Se–Se at 3.35 Å.", "The formation energy is relative to ferromagnetic fcc Co (lower in r²SCAN+rVV10 than its usual form), antiferromagnetic bcc Cr and trigonal Se."]}, "run_times": {"relaxation_and_ground_state": ["The learned potential PET-OMat, first guess at the structure, which DFT may not use (6 atoms): 14 s on 4 vCPUs (AMD EPYC).", "r²SCAN+rVV10 single point, 3 runs (6 atoms): from 12 s to 15 s (both of those: 72 k-points, spin-polarised) on 4 vCPUs (AMD EPYC), summing to 41 s.", "r²SCAN+rVV10 single point, 21 runs (spin-polarised, light settings): from 8 s (6 atoms, 400 k-points) to 34 s (24 atoms, 108 k-points) on 16 vCPUs (AMD EPYC), summing to 5.2 min.", "r²SCAN+rVV10 relaxation, 12 runs (spin-polarised): from 11 s (6 atoms, 128 k-points, 5 steps) to 2.3 min (24 atoms, 90 k-points, 8 steps) on 16 vCPUs (AMD EPYC), summing to 9.1 min.", "r²SCAN+rVV10 single point with band energies (6 atoms, 960 k-points, bands at 516 k-points, spin-polarised): 32 s on 16 vCPUs (AMD EPYC).", "Together these used 4.0 vCPU-hours."]}}